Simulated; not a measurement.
{"series": "Hf(MeCp)(CH3)* → Hf(CH3)* + (MeCp)* (MeCp is methylcyclopentadienyl, C6H7), on the clean faces of conductors", "what_changes": "the face", "about": "These values are gathered from the members' own records, and the series may have further members that aren't given here. A pair of members is compared in the methods that have both. The methods disagree on it if two put it in opposite orders, each by more than any stated margin, and it's otherwise too close to tell if one is within that margin. Signs are counted likewise. A percentage is null where the mean size is within the margin. Agreement between methods doesn't show that they're right.", "quantities": [{"quantity": "the reaction's energy, in eV", "methods_and_checks": ["Plane-wave PAW DFT. rev-vdW-DF2 made the structures and vibrations, from starts that learned potentials proposed, and r²SCAN+rVV10, optB88-vdW and RPBE are single points on those structures. optB88-vdW is close kin to rev-vdW-DF2, so their agreement shows little, and RPBE has no dispersion, so it binds large fragments too weakly. A star marks what is adsorbed. Each fragment is alone in its cell on a clean face, where a film that grows is crowded and rough. Energies are electronic, with no zero-point energy unless they say so. Against 9 binding energies of H, O and small molecules on Ru, Rh and Ir, derived from measurements, the mean absolute error was 0.33 eV (29% of the mean size) in rev-vdW-DF2, 0.49 (43%) in r²SCAN+rVV10, 0.33 (29%) in optB88-vdW and 0.29 (25%) in RPBE. In rev-vdW-DF2, all of them were too strong. RPBE's error is mostly that of NH₃ and two alkanes, which it binds too weakly or not at all. In rev-vdW-DF2, 7 differences between them of over 0.2 eV (0.61 on average) were 25% off, and 100% had the right sign. So rev-vdW-DF2 missed our pass mark (0.2 eV and 25%, with differences under 50% off and 85% right in sign). Trends between faces are barely tested. No measured case had a halogen, a precursor or a large ligand, or was on Mo or a compound. In all 26 whole reactions that were checked against tabulated enthalpies (of metal halides, carbonyls and RuO₄), all four methods put the way from the gaseous precursor to the film too far uphill, by a mean 1.6 to 1.9 eV a molecule (47% to 57% of the mean size). Their spread doesn't show this error, and how it's shared among the steps is unknown."], "members": [{"member": "HfN(100)", "rev-vdW-DF2": 1.31, "r²SCAN+rVV10": 1.24, "optB88-vdW": 1.19, "RPBE": 1.58}, {"member": "HfSi(210)", "rev-vdW-DF2": 1.41, "r²SCAN+rVV10": 1.71, "optB88-vdW": 1.39, "RPBE": 1.61}], "agreement": {"margin": 0.05, "all methods but RPBE": {"on_each_member's_sign": {"agree": 2, "disagree": 0}, "on_each_pair's_order": {"agree": 1, "disagree": 0}}, "all methods": {"on_each_member's_sign": {"agree": 2, "disagree": 0}, "on_each_pair's_order": {"agree": 0, "disagree": 0, "too_close_to_tell": 1}}, "r²SCAN+rVV10 against rev-vdW-DF2": {"on_each_member's_sign": {"agree": 2, "disagree": 0}, "on_each_pair's_order": {"agree": 1, "disagree": 0}, "mean_difference": 0.115, "mean_absolute_difference_as_percent_of_the_mean_size": 13.6, "mean_absolute_difference_in_changes_between_members_as_percent_of_their_mean_size": 370.0}, "optB88-vdW against rev-vdW-DF2": {"on_each_member's_sign": {"agree": 2, "disagree": 0}, "on_each_pair's_order": {"agree": 1, "disagree": 0}, "mean_difference": -0.07, "mean_absolute_difference_as_percent_of_the_mean_size": 5.1, "mean_absolute_difference_in_changes_between_members_as_percent_of_their_mean_size": 100.0}, "RPBE against rev-vdW-DF2": {"on_each_member's_sign": {"agree": 2, "disagree": 0}, "on_each_pair's_order": {"agree": 0, "disagree": 0, "too_close_to_tell": 1}, "mean_difference": 0.235, "mean_absolute_difference_as_percent_of_the_mean_size": 17.3, "mean_absolute_difference_in_changes_between_members_as_percent_of_their_mean_size": 70.0}}}, {"quantity": "the barrier, as the rise from the reactants to the highest of them, the top and the products, in eV", "methods_and_checks": ["Plane-wave PAW DFT. rev-vdW-DF2 made the structures and vibrations, from starts that learned potentials proposed, and r²SCAN+rVV10, optB88-vdW and RPBE are single points on those structures. optB88-vdW is close kin to rev-vdW-DF2, so their agreement shows little, and RPBE has no dispersion, so it binds large fragments too weakly. A star marks what is adsorbed. Each fragment is alone in its cell on a clean face, where a film that grows is crowded and rough. Energies are electronic, with no zero-point energy unless they say so. Against 15 barriers of small molecules on Ru, Rh, Ir and NiAl, derived from measurements (three are those of functionals that match molecular beams, one of them RPBE), the mean absolute error was 0.41 eV (46% of the mean size) in rev-vdW-DF2, 0.50 (55%) in r²SCAN+rVV10, 0.35 (39%) in optB88-vdW and 0.16 (18%) in RPBE. On average rev-vdW-DF2 put the 7 from the gas 0.56 eV (77%) too low, the 5 splittings on the surface 0.29 eV (31%) too low and the 3 recombinations 0.28 eV (22%) too high. In rev-vdW-DF2, 29 differences between them of over 0.2 eV (0.87 on average) were 58% off, and 86% had the right sign. So rev-vdW-DF2 missed our pass mark (0.2 eV and 25%, with differences under 50% off and 85% right in sign). RPBE met it. Trends between faces are barely tested. No measured case had a halogen, a precursor or a large ligand, or was on Mo or a silicide. In all 26 whole reactions that were checked against tabulated enthalpies (of metal halides, carbonyls and RuO₄), all four methods put the way from the gaseous precursor to the film too far uphill, by a mean 1.6 to 1.9 eV a molecule (47% to 57% of the mean size). Their spread doesn't show this error, and how it's shared among the steps is unknown."], "members": [{"member": "HfN(100)", "rev-vdW-DF2": 1.69, "r²SCAN+rVV10": 1.73, "optB88-vdW": 1.57, "RPBE": 2.1}, {"member": "HfSi(210)", "rev-vdW-DF2": 2.22, "r²SCAN+rVV10": 2.47, "optB88-vdW": 2.15, "RPBE": 2.48}], "agreement": {"margin": 0.05, "all methods but RPBE": {"on_each_member's_sign": {"agree": 2, "disagree": 0}, "on_each_pair's_order": {"agree": 1, "disagree": 0}}, "all methods": {"on_each_member's_sign": {"agree": 2, "disagree": 0}, "on_each_pair's_order": {"agree": 1, "disagree": 0}}, "r²SCAN+rVV10 against rev-vdW-DF2": {"on_each_member's_sign": {"agree": 2, "disagree": 0}, "on_each_pair's_order": {"agree": 1, "disagree": 0}, "mean_difference": 0.145, "mean_absolute_difference_as_percent_of_the_mean_size": 7.4, "mean_absolute_difference_in_changes_between_members_as_percent_of_their_mean_size": 39.6}, "optB88-vdW against rev-vdW-DF2": {"on_each_member's_sign": {"agree": 2, "disagree": 0}, "on_each_pair's_order": {"agree": 1, "disagree": 0}, "mean_difference": -0.095, "mean_absolute_difference_as_percent_of_the_mean_size": 4.9, "mean_absolute_difference_in_changes_between_members_as_percent_of_their_mean_size": 9.4}, "RPBE against rev-vdW-DF2": {"on_each_member's_sign": {"agree": 2, "disagree": 0}, "on_each_pair's_order": {"agree": 1, "disagree": 0}, "mean_difference": 0.335, "mean_absolute_difference_as_percent_of_the_mean_size": 17.1, "mean_absolute_difference_in_changes_between_members_as_percent_of_their_mean_size": 28.3}}}]}